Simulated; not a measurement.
{"material": "amorphous La₀.₆Ga₀.₄O₁.₅ on 4H-SiC", "family": "amorphous insulators on GaN and silicon carbide", "design": {"channel": "4H-SiC", "host": "La", "guest": "Ga", "share": 0.4, "nitrogen": 0}, "what": "one periodic stack of amorphous La₀.₆Ga₀.₄O₁.₅ and 4H-SiC(0001), with two interfaces", "formula": "Ga15La23C120H24O69Si120", "method": "Quenched from the melt with the learned potential PET-MAD, and partly relaxed in r²SCAN with the channel's inner planes held. The barriers use this stack's line-up, HSE06 edges for the channel, and dielectric-dependent PBE0 edges for the vibrating glass. The channel is two mirrored halves, whose backs are capped with hydrogen and face each other across a gap.", "check_against_measurements": {"summary": "Barriers for holes were compared with 18 photoemission values from three groups, mostly of simple oxides on GaN. A change of insulator within one group's values was 0.63 eV off, against 1.03 eV for predicting no change, but among the metal oxides alone it was hardly better than predicting no change. Barriers for electrons failed the same check (1.6 eV off, no better than no change), and oxynitrides, the interface's own dipole and the other properties are unchecked.", "properties": {"barrier for holes": {"bar": "missed, with an error in a change of 0.63 eV, where 0.5 was allowed and predicting no change gives 1.03", "least_change_taken_as_resolved": "0.65 eV"}}, "failed": {"barrier for electrons": "an error in a change of 1.63 eV, against a bar of 0.50 and 1.60 for predicting no change"}}, "known_limit": "Against 12 measured cases on GaN and SiC, ten of this method's conduction edges were within about 0.8 eV, as often high as low. MgO's was about 3 eV too low, and that of an oxide of Al and Ti 1.5 eV too high. So a change in the barrier for electrons between insulators was no better than predicting none.", "caveats": ["By our own rule, a cell is partly crystallised if its cations' strongest Bragg peak is over half a perfect crystal's. Glassy ones have 0.15 to 0.4 of it, and some lie between.", "The hybrid's gaps of these glasses can miss those of real films by about 2 eV either way. Silica's is 9.9 eV against a measured 8.9 (Afanas'ev and Stesmans, 2000), and MgO's barriers on GaN are 2.3 eV for holes and 0.1 for electrons, against a measured 1.2 and 2.8 (Supardan and colleagues, 2019)."], "quench_ps": 13.8, "partly_crystallised": false, "strongest_bragg_peak_of_the_cations": 0.222, "barriers_ev": {"electrons": -0.305, "holes": 2.527}, "r2scan_gap_at_one_k_point_ev": 2.439, "largest_force_left_ev_angstrom": 0.278, "structure_from_learned_potential": {"lattice_angstrom": [[9.228, 5.328, 0.0], [-9.228, 5.328, 0.0], [0.0, 0.0, 45.748]], "sites_fractional": [["Si", 0.0009, 0.5007, 0.5989], ["Si", 0.1616, 0.8306, 0.6002], ["Si", 0.9926, 0.9959, 0.5993], ["Si", 0.1678, 0.3323, 0.6012], ["Si", 0.3329, 0.6667, 0.6], ["Si", 0.3363, 0.1645, 0.6001], ["Si", 0.4978, 0.4983, 0.5992], ["Si", 0.6644, 0.8289, 0.597], ["Si", 0.5065, 0.001, 0.5995], ["Si", 0.6683, 0.3338, 0.5982], ["Si", 0.8295, 0.6672, 0.5981], ["Si", 0.8346, 0.1667, 0.5974], ["C", 0.166, 0.6666, 0.5859], ["C", 0.3339, 0.9966, 0.5867], ["C", 0.1661, 0.164, 0.5869], ["C", 0.332, 0.4989, 0.5861], ["C", 0.4988, 0.832, 0.5851], ["C", 0.5003, 0.3326, 0.5858], ["C", 0.6633, 0.6625, 0.5841], ["C", 0.8304, 0.9991, 0.5845], ["C", 0.6685, 0.1681, 0.5847], ["C", 0.8344, 0.5015, 0.5854], ["C", 0.9978, 0.8325, 0.5854], ["C", 0.0023, 0.3342, 0.5858], ["Si", 0.1666, 0.6667, 0.5443], ["Si", 0.3331, 0.9991, 0.5447], ["Si", 0.1667, 0.1663, 0.5448], ["Si", 0.3329, 0.4997, 0.5445], ["Si", 0.4993, 0.833, 0.5439], ["Si", 0.4998, 0.3332, 0.5441], ["Si", 0.6657, 0.6655, 0.5434], ["Si", 0.833, 0.0, 0.5435], ["Si", 0.6667, 0.1667, 0.5436], ["Si", 0.8336, 0.5003, 0.5439], ["Si", 1.0, 0.8334, 0.5441], ["Si", 0.001, 0.3338, 0.5441], ["C", 0.1667, 0.5, 0.5303], ["C", 0.3333, 0.8333, 0.5303], ["C", 0.1667, 1.0, 0.5303], ["C", 0.3333, 0.3333, 0.5303], ["C", 0.5, 0.6667, 0.5303], ["C", 0.5, 0.1667, 0.5303], ["C", 0.6667, 0.5, 0.5303], ["C", 0.8333, 0.8333, 0.5303], ["C", 0.6667, 1.0, 0.5303], ["C", 0.8333, 0.3333, 0.5303], ["C", 0.0, 0.6667, 0.5303], ["C", 0.0, 0.1667, 0.5303], ["Si", 0.1667, 0.5, 0.4889], ["Si", 0.3333, 0.8333, 0.4889], ["Si", 0.1667, 1.0, 0.4889], ["Si", 0.3333, 0.3333, 0.4889], ["Si", 0.5, 0.6667, 0.4889], ["Si", 0.5, 0.1667, 0.4889], ["Si", 0.6667, 0.5, 0.4889], ["Si", 0.8333, 0.8333, 0.4889], ["Si", 0.6667, 1.0, 0.4889], ["Si", 0.8333, 0.3333, 0.4889], ["Si", 0.0, 0.6667, 0.4889], ["Si", 0.0, 0.1667, 0.4889], ["C", 0.1667, 0.6667, 0.4752], ["C", 0.3333, 0.0, 0.4752], ["C", 0.1667, 0.1667, 0.4752], ["C", 0.3333, 0.5, 0.4752], ["C", 0.5, 0.8333, 0.4752], ["C", 0.5, 0.3333, 0.4752], ["C", 0.6667, 0.6667, 0.4752], ["C", 0.8333, 0.0, 0.4752], ["C", 0.6667, 0.1667, 0.4752], ["C", 0.8333, 0.5, 0.4752], ["C", 0.0, 0.8333, 0.4752], ["C", 0.0, 0.3333, 0.4752], ["Si", 0.1667, 0.6667, 0.4339], ["Si", 0.3333, 0.0, 0.4339], ["Si", 0.1667, 0.1667, 0.4339], ["Si", 0.3333, 0.5, 0.4339], ["Si", 0.5, 0.8333, 0.4339], ["Si", 0.5, 0.3333, 0.4339], ["Si", 0.6667, 0.6667, 0.4339], ["Si", 0.8333, 0.0, 0.4339], ["Si", 0.6667, 0.1667, 0.4339], ["Si", 0.8333, 0.5, 0.4339], ["Si", 0.0, 0.8333, 0.4339], ["Si", 0.0, 0.3333, 0.4339], ["C", 1.0, 0.5, 0.4203], ["C", 0.1667, 0.8333, 0.4203], ["C", 0.0, 0.0, 0.4203], ["C", 0.1667, 0.3333, 0.4203], ["C", 0.3333, 0.6667, 0.4203], ["C", 0.3333, 0.1667, 0.4203], ["C", 0.5, 0.5, 0.4203], ["C", 0.6667, 0.8333, 0.4203], ["C", 0.5, 1.0, 0.4203], ["C", 0.6667, 0.3333, 0.4203], ["C", 0.8333, 0.6667, 0.4203], ["C", 0.8333, 0.1667, 0.4203], ["Si", 1.0, 0.5, 0.3789], ["Si", 0.1667, 0.8333, 0.3789], ["Si", 0.0, 0.0, 0.3789], ["Si", 0.1667, 0.3333, 0.3789], ["Si", 0.3333, 0.6667, 0.3789], ["Si", 0.3333, 0.1667, 0.3789], ["Si", 0.5, 0.5, 0.3789], ["Si", 0.6667, 0.8333, 0.3789], ["Si", 0.5, 1.0, 0.3789], ["Si", 0.6667, 0.3333, 0.3789], ["Si", 0.8333, 0.6667, 0.3789], ["Si", 0.8333, 0.1667, 0.3789], ["C", 0.1667, 0.6667, 0.3651], ["C", 0.3333, 0.0, 0.3651], ["C", 0.1667, 0.1667, 0.3651], ["C", 0.3333, 0.5, 0.3651], ["C", 0.5, 0.8333, 0.3651], ["C", 0.5, 0.3333, 0.3651], ["C", 0.6667, 0.6667, 0.3651], ["C", 0.8333, 0.0, 0.3651], ["C", 0.6667, 0.1667, 0.3651], ["C", 0.8333, 0.5, 0.3651], ["C", 0.0, 0.8333, 0.3651], ["C", 0.0, 0.3333, 0.3651], ["H", 0.1667, 0.6667, 0.3417], ["H", 0.3333, 0.0, 0.3417], ["H", 0.1667, 0.1667, 0.3417], ["H", 0.3333, 0.5, 0.3417], ["H", 0.5, 0.8333, 0.3417], ["H", 0.5, 0.3333, 0.3417], ["H", 0.6667, 0.6667, 0.3417], ["H", 0.8333, 0.0, 0.3417], ["H", 0.6667, 0.1667, 0.3417], ["H", 0.8333, 0.5, 0.3417], ["H", 0.0, 0.8333, 0.3417], ["H", 0.0, 0.3333, 0.3417], ["Si", 0.0022, 0.5056, 0.9991], ["Si", 0.1685, 0.8403, 0.9999], ["Si", 0.9962, 0.0051, 0.9994], ["Si", 0.1682, 0.3385, 0.9995], ["Si", 0.3353, 0.6688, 0.0015], ["Si", 0.3342, 0.1728, 0.9999], ["Si", 0.5017, 0.5025, 0.001], ["Si", 0.6644, 0.8309, 0.001], ["Si", 0.5054, 0.0038, 0.9991], ["Si", 0.6711, 0.3433, 0.9989], ["Si", 0.8381, 0.6738, 0.9995], ["Si", 0.8389, 0.1759, 0.0002], ["C", 0.1682, 0.6714, 0.0131], ["C", 0.3375, 0.0057, 0.0127], ["C", 0.1659, 0.17, 0.0132], ["C", 0.3351, 0.5022, 0.0143], ["C", 0.501, 0.8362, 0.0142], ["C", 0.5019, 0.3367, 0.0137], ["C", 0.6686, 0.6678, 0.0141], ["C", 0.8298, 0.0028, 0.0134], ["C", 0.6698, 0.1736, 0.0127], ["C", 0.8372, 0.5063, 0.0133], ["C", 0.0022, 0.8404, 0.0135], ["C", 0.0039, 0.3403, 0.0137], ["Si", 0.1664, 0.6673, 0.0549], ["Si", 0.3341, 0.0011, 0.0546], ["Si", 0.1664, 0.1671, 0.0547], ["Si", 0.3334, 0.4999, 0.0553], ["Si", 0.5003, 0.8341, 0.0553], ["Si", 0.5004, 0.3338, 0.055], ["Si", 0.6671, 0.6666, 0.0553], ["Si", 0.8326, 0.0005, 0.0549], ["Si", 0.6671, 0.168, 0.0545], ["Si", 0.834, 0.5009, 0.0547], ["Si", 0.0004, 0.8347, 0.0548], ["Si", 0.0007, 0.3347, 0.055], ["C", 0.1667, 0.5, 0.0687], ["C", 0.3333, 0.8333, 0.0687], ["C", 0.1667, 1.0, 0.0687], ["C", 0.3333, 0.3333, 0.0687], ["C", 0.5, 0.6667, 0.0687], ["C", 0.5, 0.1667, 0.0687], ["C", 0.6667, 0.5, 0.0687], ["C", 0.8333, 0.8333, 0.0687], ["C", 0.6667, 1.0, 0.0687], ["C", 0.8333, 0.3333, 0.0687], ["C", 0.0, 0.6667, 0.0687], ["C", 0.0, 0.1667, 0.0687], ["Si", 0.1667, 0.5, 0.1101], ["Si", 0.3333, 0.8333, 0.1101], ["Si", 0.1667, 1.0, 0.1101], ["Si", 0.3333, 0.3333, 0.1101], ["Si", 0.5, 0.6667, 0.1101], ["Si", 0.5, 0.1667, 0.1101], ["Si", 0.6667, 0.5, 0.1101], ["Si", 0.8333, 0.8333, 0.1101], ["Si", 0.6667, 1.0, 0.1101], ["Si", 0.8333, 0.3333, 0.1101], ["Si", 0.0, 0.6667, 0.1101], ["Si", 0.0, 0.1667, 0.1101], ["C", 0.1667, 0.6667, 0.1239], ["C", 0.3333, 0.0, 0.1239], ["C", 0.1667, 0.1667, 0.1239], ["C", 0.3333, 0.5, 0.1239], ["C", 0.5, 0.8333, 0.1239], ["C", 0.5, 0.3333, 0.1239], ["C", 0.6667, 0.6667, 0.1239], ["C", 0.8333, 0.0, 0.1239], ["C", 0.6667, 0.1667, 0.1239], ["C", 0.8333, 0.5, 0.1239], ["C", 0.0, 0.8333, 0.1239], ["C", 0.0, 0.3333, 0.1239], ["Si", 0.1667, 0.6667, 0.1651], ["Si", 0.3333, 0.0, 0.1651], ["Si", 0.1667, 0.1667, 0.1651], ["Si", 0.3333, 0.5, 0.1651], ["Si", 0.5, 0.8333, 0.1651], ["Si", 0.5, 0.3333, 0.1651], ["Si", 0.6667, 0.6667, 0.1651], ["Si", 0.8333, 0.0, 0.1651], ["Si", 0.6667, 0.1667, 0.1651], ["Si", 0.8333, 0.5, 0.1651], ["Si", 0.0, 0.8333, 0.1651], ["Si", 0.0, 0.3333, 0.1651], ["C", 1.0, 0.5, 0.1788], ["C", 0.1667, 0.8333, 0.1788], ["C", 0.0, 0.0, 0.1788], ["C", 0.1667, 0.3333, 0.1788], ["C", 0.3333, 0.6667, 0.1788], ["C", 0.3333, 0.1667, 0.1788], ["C", 0.5, 0.5, 0.1788], ["C", 0.6667, 0.8333, 0.1788], ["C", 0.5, 1.0, 0.1788], ["C", 0.6667, 0.3333, 0.1788], ["C", 0.8333, 0.6667, 0.1788], ["C", 0.8333, 0.1667, 0.1788], ["Si", 1.0, 0.5, 0.2201], ["Si", 0.1667, 0.8333, 0.2201], ["Si", 0.0, 0.0, 0.2201], ["Si", 0.1667, 0.3333, 0.2201], ["Si", 0.3333, 0.6667, 0.2201], ["Si", 0.3333, 0.1667, 0.2201], ["Si", 0.5, 0.5, 0.2201], ["Si", 0.6667, 0.8333, 0.2201], ["Si", 0.5, 1.0, 0.2201], ["Si", 0.6667, 0.3333, 0.2201], ["Si", 0.8333, 0.6667, 0.2201], ["Si", 0.8333, 0.1667, 0.2201], ["C", 0.1667, 0.6667, 0.2339], ["C", 0.3333, 0.0, 0.2339], ["C", 0.1667, 0.1667, 0.2339], ["C", 0.3333, 0.5, 0.2339], ["C", 0.5, 0.8333, 0.2339], ["C", 0.5, 0.3333, 0.2339], ["C", 0.6667, 0.6667, 0.2339], ["C", 0.8333, 0.0, 0.2339], ["C", 0.6667, 0.1667, 0.2339], ["C", 0.8333, 0.5, 0.2339], ["C", 0.0, 0.8333, 0.2339], ["C", 0.0, 0.3333, 0.2339], ["H", 0.1667, 0.6667, 0.2573], ["H", 0.3333, 0.0, 0.2573], ["H", 0.1667, 0.1667, 0.2573], ["H", 0.3333, 0.5, 0.2573], ["H", 0.5, 0.8333, 0.2573], ["H", 0.5, 0.3333, 0.2573], ["H", 0.6667, 0.6667, 0.2573], ["H", 0.8333, 0.0, 0.2573], ["H", 0.6667, 0.1667, 0.2573], ["H", 0.8333, 0.5, 0.2573], ["H", 0.0, 0.8333, 0.2573], ["H", 0.0, 0.3333, 0.2573], ["Ga", 0.3252, 0.4766, 0.7575], ["La", 0.0934, 0.597, 0.7423], ["O", 0.9631, 0.1015, 0.6993], ["O", 0.351, 0.1658, 0.6356], ["O", 0.0711, 0.4384, 0.9052], ["Ga", 0.6247, 0.9911, 0.8115], ["O", 0.8635, 0.8607, 0.833], ["O", 0.1699, 0.8459, 0.9641], ["O", 0.7699, 0.683, 0.7856], ["La", 0.5197, 0.282, 0.6759], ["O", 0.7674, 0.2385, 0.9157], ["O", 0.2681, 0.4792, 0.8454], ["O", 0.6213, 0.3212, 0.8261], ["La", 0.3026, 0.0249, 0.8608], ["La", 0.6955, 0.5761, 0.7365], ["O", 0.8155, 0.669, 0.6341], ["O", 0.296, 0.6272, 0.7714], ["O", 0.1633, 0.3663, 0.7353], ["O", 0.3119, 0.9699, 0.9092], ["O", 0.4876, 0.5925, 0.7366], ["O", 0.3459, 0.3232, 0.6888], ["O", 0.4994, 0.5004, 0.6356], ["O", 0.6813, 0.3345, 0.6344], ["La", 0.0258, 0.9181, 0.7896], ["O", 0.7994, 0.1507, 0.8189], ["O", 0.8584, 0.1919, 0.9643], ["O", 0.0055, 0.5096, 0.9626], ["O", 0.1463, 0.8189, 0.6362], ["La", 0.4787, 0.8096, 0.7351], ["Ga", 0.8895, 0.925, 0.8706], ["La", 0.2924, 0.7912, 0.8047], ["La", 0.7657, 0.5774, 0.9223], ["O", 0.5171, 0.0029, 0.9633], ["Ga", 0.3229, 0.3559, 0.942], ["O", 0.2667, 0.6747, 0.7024], ["La", 0.4599, 0.2073, 0.7848], ["O", 0.6922, 0.5435, 0.684], ["O", 0.1724, 0.3327, 0.637], ["Ga", 0.8379, 0.326, 0.6515], ["O", 0.4087, 0.5215, 0.9139], ["Ga", 0.0547, 0.5708, 0.8773], ["O", 0.5061, 0.8092, 0.9141], ["Ga", 0.2897, 0.0208, 0.7298], ["O", 0.5594, 0.0151, 0.7757], ["O", 0.3847, 0.3925, 0.7857], ["Ga", 0.2795, 0.3563, 0.8192], ["O", 0.2444, 0.218, 0.913], ["Ga", 0.6889, 0.7176, 0.8176], ["O", 0.1575, 0.0695, 0.7476], ["La", 0.4477, 0.6835, 0.8689], ["La", 0.8475, 0.4964, 0.8044], ["O", 0.8391, 0.1732, 0.634], ["O", 0.5963, 0.0122, 0.7047], ["O", 0.9239, 0.4523, 0.8507], ["O", 0.6509, 0.809, 0.965], ["Ga", 0.0564, 0.1649, 0.7346], ["La", 0.3471, 0.8669, 0.6658], ["La", 0.7491, 0.9946, 0.9302], ["La", 0.2381, 0.7369, 0.9291], ["O", 0.5057, 0.9954, 0.8415], ["O", 0.2801, 0.8626, 0.7486], ["Ga", 0.9376, 0.3532, 0.9378], ["La", 0.1478, 0.1199, 0.6663], ["O", 0.8162, 0.8174, 0.9047], ["O", 0.9494, 0.3821, 0.7759], ["O", 0.9017, 0.0994, 0.7611], ["O", 0.5962, 0.3405, 0.8885], ["O", 0.2647, 0.0037, 0.6904], ["O", 0.0879, 0.0106, 0.8744], ["La", 0.5121, 0.1736, 0.9324], ["O", 0.6735, 0.3594, 0.9632], ["O", 0.3363, 0.188, 0.9638], ["O", 0.6001, 0.5838, 0.848], ["O", 0.5304, 0.0071, 0.635], ["O", 0.6967, 0.3869, 0.7626], ["O", 0.0592, 0.7068, 0.7904], ["La", 0.9424, 0.6396, 0.6721], ["O", 0.9905, 0.4947, 0.6357], ["La", 0.7468, 0.9831, 0.6703], ["O", 0.3416, 0.6652, 0.9656], ["Ga", 0.6498, 0.6539, 0.6557], ["O", 0.2338, 0.7201, 0.864], ["O", 0.4958, 0.5031, 0.9641], ["La", 0.7301, 0.2078, 0.7376], ["O", 0.4762, 0.1825, 0.7337], ["O", 0.8657, 0.0839, 0.8805], ["O", 0.2547, 0.994, 0.8089], ["O", 0.8222, 0.3523, 0.6902], ["Ga", 0.5458, 0.3923, 0.8542], ["La", 0.131, 0.27, 0.8775], ["O", 0.9399, 0.669, 0.7219], ["La", 0.0928, 0.9621, 0.9284], ["O", 0.0935, 0.2088, 0.8127], ["Ga", 0.9527, 0.2258, 0.7928], ["O", 0.9677, 0.9857, 0.6345], ["O", 0.33, 0.6703, 0.6356], ["O", 0.999, 0.6641, 0.9047], ["O", 0.3491, 0.2693, 0.8459], ["O", 0.8437, 0.684, 0.964], ["O", 0.665, 0.8147, 0.6322], ["Ga", 0.4894, 0.6673, 0.9431], ["O", 0.5667, 0.7946, 0.8165], ["La", 0.7384, 0.2221, 0.8642], ["La", 0.3204, 0.5122, 0.675], ["O", 0.5837, 0.7368, 0.6846], ["O", 0.9785, 0.0092, 0.964], ["O", 0.1726, 0.3471, 0.9636]]}, "structure_after_r2scan": {"lattice_angstrom": [[9.228, 5.328, 0.0], [-9.228, 5.328, 0.0], [0.0, 0.0, 45.748]], "sites_fractional": [["Si", 0.0006, 0.4996, 0.5997], ["Si", 0.1645, 0.8296, 0.5995], ["Si", 0.9946, 0.9946, 0.5996], ["Si", 0.1687, 0.3322, 0.6018], ["Si", 0.3348, 0.6665, 0.6003], ["Si", 0.3352, 0.162, 0.6003], ["Si", 0.4998, 0.497, 0.5992], ["Si", 0.6651, 0.8275, 0.5979], ["Si", 0.5063, 0.0005, 0.5995], ["Si", 0.669, 0.3319, 0.5974], ["Si", 0.8334, 0.6665, 0.5976], ["Si", 0.8348, 0.164, 0.5979], ["C", 0.1669, 0.6642, 0.5861], ["C", 0.3349, 0.9965, 0.5863], ["C", 0.1667, 0.164, 0.5872], ["C", 0.3336, 0.4985, 0.5866], ["C", 0.5002, 0.8316, 0.5854], ["C", 0.5, 0.3306, 0.5859], ["C", 0.6655, 0.6621, 0.5845], ["C", 0.8314, 0.997, 0.5849], ["C", 0.6693, 0.166, 0.5845], ["C", 0.8354, 0.5002, 0.5851], ["C", 0.0003, 0.8323, 0.5851], ["C", 0.0026, 0.3332, 0.5864], ["Si", 0.1666, 0.6659, 0.5444], ["Si", 0.3335, 0.9992, 0.5446], ["Si", 0.1666, 0.1662, 0.545], ["Si", 0.3331, 0.4996, 0.5447], ["Si", 0.4996, 0.8329, 0.5442], ["Si", 0.4996, 0.3328, 0.5442], ["Si", 0.6661, 0.6655, 0.5436], ["Si", 0.8329, 0.9995, 0.5438], ["Si", 0.6668, 0.1661, 0.5436], ["Si", 0.8341, 0.5003, 0.5438], ["Si", 0.0003, 0.8335, 0.544], ["Si", 0.001, 0.3338, 0.5445], ["C", 0.1667, 0.5, 0.5303], ["C", 0.3333, 0.8333, 0.5303], ["C", 0.1667, 1.0, 0.5303], ["C", 0.3333, 0.3333, 0.5303], ["C", 0.5, 0.6667, 0.5303], ["C", 0.5, 0.1667, 0.5303], ["C", 0.6667, 0.5, 0.5303], ["C", 0.8333, 0.8333, 0.5303], ["C", 0.6667, 1.0, 0.5303], ["C", 0.8333, 0.3333, 0.5303], ["C", 0.0, 0.6667, 0.5303], ["C", 0.0, 0.1667, 0.5303], ["Si", 0.1667, 0.5, 0.4889], ["Si", 0.3333, 0.8333, 0.4889], ["Si", 0.1667, 1.0, 0.4889], ["Si", 0.3333, 0.3333, 0.4889], ["Si", 0.5, 0.6667, 0.4889], ["Si", 0.5, 0.1667, 0.4889], ["Si", 0.6667, 0.5, 0.4889], ["Si", 0.8333, 0.8333, 0.4889], ["Si", 0.6667, 1.0, 0.4889], ["Si", 0.8333, 0.3333, 0.4889], ["Si", 0.0, 0.6667, 0.4889], ["Si", 0.0, 0.1667, 0.4889], ["C", 0.1667, 0.6667, 0.4752], ["C", 0.3333, 0.0, 0.4752], ["C", 0.1667, 0.1667, 0.4752], ["C", 0.3333, 0.5, 0.4752], ["C", 0.5, 0.8333, 0.4752], ["C", 0.5, 0.3333, 0.4752], ["C", 0.6667, 0.6667, 0.4752], ["C", 0.8333, 0.0, 0.4752], ["C", 0.6667, 0.1667, 0.4752], ["C", 0.8333, 0.5, 0.4752], ["C", 0.0, 0.8333, 0.4752], ["C", 0.0, 0.3333, 0.4752], ["Si", 0.1667, 0.6667, 0.4339], ["Si", 0.3333, 0.0, 0.4339], ["Si", 0.1667, 0.1667, 0.4339], ["Si", 0.3333, 0.5, 0.4339], ["Si", 0.5, 0.8333, 0.4339], ["Si", 0.5, 0.3333, 0.4339], ["Si", 0.6667, 0.6667, 0.4339], ["Si", 0.8333, 0.0, 0.4339], ["Si", 0.6667, 0.1667, 0.4339], ["Si", 0.8333, 0.5, 0.4339], ["Si", 0.0, 0.8333, 0.4339], ["Si", 0.0, 0.3333, 0.4339], ["C", 1.0, 0.5, 0.4203], ["C", 0.1667, 0.8333, 0.4203], ["C", 0.0, 0.0, 0.4203], ["C", 0.1667, 0.3333, 0.4203], ["C", 0.3333, 0.6667, 0.4203], ["C", 0.3333, 0.1667, 0.4203], ["C", 0.5, 0.5, 0.4203], ["C", 0.6667, 0.8333, 0.4203], ["C", 0.5, 1.0, 0.4203], ["C", 0.6667, 0.3333, 0.4203], ["C", 0.8333, 0.6667, 0.4203], ["C", 0.8333, 0.1667, 0.4203], ["Si", 1.0, 0.5, 0.3789], ["Si", 0.1667, 0.8333, 0.3789], ["Si", 0.0, 0.0, 0.3789], ["Si", 0.1667, 0.3333, 0.3789], ["Si", 0.3333, 0.6667, 0.3789], ["Si", 0.3333, 0.1667, 0.3789], ["Si", 0.5, 0.5, 0.3789], ["Si", 0.6667, 0.8333, 0.3789], ["Si", 0.5, 1.0, 0.3789], ["Si", 0.6667, 0.3333, 0.3789], ["Si", 0.8333, 0.6667, 0.3789], ["Si", 0.8333, 0.1667, 0.3789], ["C", 0.1667, 0.6667, 0.3651], ["C", 0.3333, 0.0, 0.3651], ["C", 0.1667, 0.1667, 0.3651], ["C", 0.3333, 0.5, 0.3651], ["C", 0.5, 0.8333, 0.3651], ["C", 0.5, 0.3333, 0.3651], ["C", 0.6667, 0.6667, 0.3651], ["C", 0.8333, 0.0, 0.3651], ["C", 0.6667, 0.1667, 0.3651], ["C", 0.8333, 0.5, 0.3651], ["C", 0.0, 0.8333, 0.3651], ["C", 0.0, 0.3333, 0.3651], ["H", 0.1667, 0.6667, 0.3417], ["H", 0.3333, 0.0, 0.3417], ["H", 0.1667, 0.1667, 0.3417], ["H", 0.3333, 0.5, 0.3417], ["H", 0.5, 0.8333, 0.3417], ["H", 0.5, 0.3333, 0.3417], ["H", 0.6667, 0.6667, 0.3417], ["H", 0.8333, 0.0, 0.3417], ["H", 0.6667, 0.1667, 0.3417], ["H", 0.8333, 0.5, 0.3417], ["H", 0.0, 0.8333, 0.3417], ["H", 0.0, 0.3333, 0.3417], ["Si", 0.9992, 0.5017, 0.9989], ["Si", 0.1663, 0.8372, 0.9993], ["Si", 0.9945, 0.0028, 0.9991], ["Si", 0.1663, 0.3367, 0.9998], ["Si", 0.3321, 0.6668, 0.0014], ["Si", 0.3319, 0.1713, 0.9999], ["Si", 0.4995, 0.5007, 0.0008], ["Si", 0.6614, 0.8278, 0.0009], ["Si", 0.504, 0.0015, 0.9991], ["Si", 0.6678, 0.34, 0.9986], ["Si", 0.8361, 0.6716, 0.9997], ["Si", 0.836, 0.1726, 0.0002], ["C", 0.1652, 0.6687, 0.0129], ["C", 0.3354, 0.0036, 0.0123], ["C", 0.1639, 0.168, 0.0132], ["C", 0.3336, 0.5013, 0.0143], ["C", 0.4987, 0.8338, 0.0141], ["C", 0.5, 0.3351, 0.0136], ["C", 0.6671, 0.6659, 0.0141], ["C", 0.8279, 0.0002, 0.0132], ["C", 0.668, 0.1717, 0.0128], ["C", 0.8345, 0.5035, 0.013], ["C", 0.0008, 0.8383, 0.0133], ["C", 0.0013, 0.3374, 0.0137], ["Si", 0.1659, 0.6667, 0.0547], ["Si", 0.3337, 0.0007, 0.0544], ["Si", 0.166, 0.1666, 0.0547], ["Si", 0.3333, 0.4998, 0.0553], ["Si", 0.4999, 0.8336, 0.0552], ["Si", 0.5001, 0.3335, 0.0549], ["Si", 0.6667, 0.6661, 0.0552], ["Si", 0.8321, 0.9998, 0.0548], ["Si", 0.6668, 0.1678, 0.0545], ["Si", 0.8335, 0.5004, 0.0546], ["Si", 0.0003, 0.8344, 0.0547], ["Si", 0.0003, 0.3342, 0.0549], ["C", 0.1667, 0.5, 0.0687], ["C", 0.3333, 0.8333, 0.0687], ["C", 0.1667, 1.0, 0.0687], ["C", 0.3333, 0.3333, 0.0687], ["C", 0.5, 0.6667, 0.0687], ["C", 0.5, 0.1667, 0.0687], ["C", 0.6667, 0.5, 0.0687], ["C", 0.8333, 0.8333, 0.0687], ["C", 0.6667, 1.0, 0.0687], ["C", 0.8333, 0.3333, 0.0687], ["C", 0.0, 0.6667, 0.0687], ["C", 0.0, 0.1667, 0.0687], ["Si", 0.1667, 0.5, 0.1101], ["Si", 0.3333, 0.8333, 0.1101], ["Si", 0.1667, 1.0, 0.1101], ["Si", 0.3333, 0.3333, 0.1101], ["Si", 0.5, 0.6667, 0.1101], ["Si", 0.5, 0.1667, 0.1101], ["Si", 0.6667, 0.5, 0.1101], ["Si", 0.8333, 0.8333, 0.1101], ["Si", 0.6667, 1.0, 0.1101], ["Si", 0.8333, 0.3333, 0.1101], ["Si", 0.0, 0.6667, 0.1101], ["Si", 0.0, 0.1667, 0.1101], ["C", 0.1667, 0.6667, 0.1239], ["C", 0.3333, 0.0, 0.1239], ["C", 0.1667, 0.1667, 0.1239], ["C", 0.3333, 0.5, 0.1239], ["C", 0.5, 0.8333, 0.1239], ["C", 0.5, 0.3333, 0.1239], ["C", 0.6667, 0.6667, 0.1239], ["C", 0.8333, 0.0, 0.1239], ["C", 0.6667, 0.1667, 0.1239], ["C", 0.8333, 0.5, 0.1239], ["C", 0.0, 0.8333, 0.1239], ["C", 0.0, 0.3333, 0.1239], ["Si", 0.1667, 0.6667, 0.1651], ["Si", 0.3333, 0.0, 0.1651], ["Si", 0.1667, 0.1667, 0.1651], ["Si", 0.3333, 0.5, 0.1651], ["Si", 0.5, 0.8333, 0.1651], ["Si", 0.5, 0.3333, 0.1651], ["Si", 0.6667, 0.6667, 0.1651], ["Si", 0.8333, 0.0, 0.1651], ["Si", 0.6667, 0.1667, 0.1651], ["Si", 0.8333, 0.5, 0.1651], ["Si", 0.0, 0.8333, 0.1651], ["Si", 0.0, 0.3333, 0.1651], ["C", 1.0, 0.5, 0.1788], ["C", 0.1667, 0.8333, 0.1788], ["C", 0.0, 0.0, 0.1788], ["C", 0.1667, 0.3333, 0.1788], ["C", 0.3333, 0.6667, 0.1788], ["C", 0.3333, 0.1667, 0.1788], ["C", 0.5, 0.5, 0.1788], ["C", 0.6667, 0.8333, 0.1788], ["C", 0.5, 1.0, 0.1788], ["C", 0.6667, 0.3333, 0.1788], ["C", 0.8333, 0.6667, 0.1788], ["C", 0.8333, 0.1667, 0.1788], ["Si", 1.0, 0.5, 0.2201], ["Si", 0.1667, 0.8333, 0.2201], ["Si", 0.0, 0.0, 0.2201], ["Si", 0.1667, 0.3333, 0.2201], ["Si", 0.3333, 0.6667, 0.2201], ["Si", 0.3333, 0.1667, 0.2201], ["Si", 0.5, 0.5, 0.2201], ["Si", 0.6667, 0.8333, 0.2201], ["Si", 0.5, 1.0, 0.2201], ["Si", 0.6667, 0.3333, 0.2201], ["Si", 0.8333, 0.6667, 0.2201], ["Si", 0.8333, 0.1667, 0.2201], ["C", 0.1667, 0.6667, 0.2339], ["C", 0.3333, 0.0, 0.2339], ["C", 0.1667, 0.1667, 0.2339], ["C", 0.3333, 0.5, 0.2339], ["C", 0.5, 0.8333, 0.2339], ["C", 0.5, 0.3333, 0.2339], ["C", 0.6667, 0.6667, 0.2339], ["C", 0.8333, 0.0, 0.2339], ["C", 0.6667, 0.1667, 0.2339], ["C", 0.8333, 0.5, 0.2339], ["C", 0.0, 0.8333, 0.2339], ["C", 0.0, 0.3333, 0.2339], ["H", 0.1667, 0.6667, 0.2573], ["H", 0.3333, 0.0, 0.2573], ["H", 0.1667, 0.1667, 0.2573], ["H", 0.3333, 0.5, 0.2573], ["H", 0.5, 0.8333, 0.2573], ["H", 0.5, 0.3333, 0.2573], ["H", 0.6667, 0.6667, 0.2573], ["H", 0.8333, 0.0, 0.2573], ["H", 0.6667, 0.1667, 0.2573], ["H", 0.8333, 0.5, 0.2573], ["H", 0.0, 0.8333, 0.2573], ["H", 0.0, 0.3333, 0.2573], ["Ga", 0.298, 0.4475, 0.7557], ["La", 0.0629, 0.5589, 0.7422], ["O", 0.9493, 0.0607, 0.7023], ["O", 0.3446, 0.1586, 0.6362], ["O", 0.0396, 0.416, 0.9044], ["Ga", 0.5905, 0.9645, 0.8115], ["O", 0.8437, 0.841, 0.8317], ["O", 0.1659, 0.8389, 0.9634], ["O", 0.7455, 0.651, 0.7843], ["La", 0.5251, 0.2795, 0.6733], ["O", 0.7445, 0.2214, 0.9156], ["O", 0.2723, 0.5111, 0.8398], ["O", 0.5653, 0.2724, 0.8227], ["La", 0.2976, 0.0253, 0.86], ["La", 0.6752, 0.5741, 0.7309], ["O", 0.8283, 0.6694, 0.6338], ["O", 0.2573, 0.585, 0.7729], ["O", 0.1324, 0.3288, 0.7355], ["O", 0.2933, 0.9543, 0.9083], ["O", 0.4518, 0.5738, 0.7338], ["O", 0.3512, 0.32, 0.6894], ["O", 0.5051, 0.4978, 0.6358], ["O", 0.6815, 0.3302, 0.6332], ["La", 0.0004, 0.8665, 0.7882], ["O", 0.7659, 0.1236, 0.8189], ["O", 0.851, 0.185, 0.9641], ["O", 0.9999, 0.5011, 0.9624], ["O", 0.1539, 0.818, 0.6351], ["La", 0.4421, 0.792, 0.741], ["Ga", 0.8748, 0.909, 0.8694], ["La", 0.2381, 0.7176, 0.8132], ["La", 0.7376, 0.5662, 0.925], ["O", 0.5183, 0.0004, 0.9634], ["Ga", 0.3095, 0.3444, 0.9416], ["O", 0.2405, 0.6533, 0.701], ["La", 0.4082, 0.1615, 0.7788], ["O", 0.7039, 0.5202, 0.6816], ["O", 0.1749, 0.334, 0.6378], ["Ga", 0.8355, 0.3219, 0.6511], ["O", 0.4006, 0.511, 0.914], ["Ga", 0.0144, 0.5462, 0.878], ["O", 0.4942, 0.7987, 0.9143], ["Ga", 0.2425, 0.9661, 0.7272], ["O", 0.5368, 0.0028, 0.7756], ["O", 0.3507, 0.3591, 0.784], ["Ga", 0.2618, 0.3631, 0.8179], ["O", 0.2148, 0.2034, 0.9136], ["Ga", 0.6703, 0.6965, 0.8161], ["O", 0.1529, 0.0463, 0.7503], ["La", 0.4496, 0.6833, 0.8687], ["La", 0.7912, 0.4463, 0.8003], ["O", 0.8378, 0.1669, 0.6343], ["O", 0.5624, 0.9584, 0.704], ["O", 0.8817, 0.4363, 0.8503], ["O", 0.6435, 0.8017, 0.9648], ["Ga", 0.0374, 0.1287, 0.7377], ["La", 0.3494, 0.8637, 0.6666], ["La", 0.7394, 0.9858, 0.9304], ["La", 0.2171, 0.7153, 0.9278], ["O", 0.4823, 0.9476, 0.8451], ["O", 0.2385, 0.8225, 0.7503], ["Ga", 0.9132, 0.3426, 0.9379], ["La", 0.1444, 0.1227, 0.6674], ["O", 0.7954, 0.8032, 0.9038], ["O", 0.8911, 0.3254, 0.7717], ["O", 0.9035, 0.0496, 0.7678], ["O", 0.5432, 0.2787, 0.8839], ["O", 0.1816, 0.9276, 0.6897], ["O", 0.0723, 0.9948, 0.8736], ["La", 0.4944, 0.1549, 0.9324], ["O", 0.6681, 0.3524, 0.9626], ["O", 0.3333, 0.1874, 0.9636], ["O", 0.5881, 0.5619, 0.8468], ["O", 0.5251, 0.0076, 0.6352], ["O", 0.6455, 0.3576, 0.7564], ["O", 0.0207, 0.6487, 0.7923], ["La", 0.9732, 0.6745, 0.6727], ["O", 0.9869, 0.4946, 0.6368], ["La", 0.743, 0.974, 0.6718], ["O", 0.3334, 0.6622, 0.9653], ["Ga", 0.6663, 0.6459, 0.6547], ["O", 0.2008, 0.6918, 0.8678], ["O", 0.4927, 0.5004, 0.964], ["La", 0.6904, 0.1814, 0.7351], ["O", 0.4356, 0.1194, 0.7276], ["O", 0.8505, 0.0682, 0.8802], ["O", 0.2246, 0.948, 0.8111], ["O", 0.7882, 0.2868, 0.6894], ["Ga", 0.516, 0.3658, 0.8514], ["La", 0.1104, 0.2555, 0.8763], ["O", 0.927, 0.6559, 0.7238], ["La", 0.0745, 0.9437, 0.9274], ["O", 0.0672, 0.233, 0.819], ["Ga", 0.9202, 0.192, 0.7934], ["O", 0.9738, 0.9843, 0.635], ["O", 0.3364, 0.6731, 0.6363], ["O", 0.9658, 0.6388, 0.9065], ["O", 0.3161, 0.2693, 0.8465], ["O", 0.8407, 0.6815, 0.964], ["O", 0.6631, 0.8087, 0.6333], ["Ga", 0.4783, 0.6588, 0.9433], ["O", 0.5478, 0.7715, 0.8124], ["La", 0.716, 0.1983, 0.8641], ["La", 0.3345, 0.5163, 0.6753], ["O", 0.6279, 0.722, 0.6877], ["O", 0.9753, 0.0041, 0.9637], ["O", 0.1699, 0.3463, 0.9642]]}, "definitions": "The barrier for holes is the channel's valence edge less the insulator's, and that for electrons is the insulator's conduction edge less the channel's. By our own rule, the glass's valence edge passes over one filled level for every 20 anions, which in oxides usually puts it 0.2 to 0.7 eV under the highest, and with nitrogen can put it further. Its conduction edge passes over up to as many empty levels that are spread over fewer than ten atoms.", "run_times": ["r²SCAN and HSE06 on the channel's crystal (8 atoms): 8 s on 16 vCPUs (Intel Xeon).", "melt, quench and vibrations of the glass with PET-MAD, 6 runs (100 atoms): 925 to 2,149 s each on 4 vCPUs (AMD EPYC, Intel Xeon).", "r²SCAN relaxation of the glass in the DFT code, 6 runs (100 atoms): 144 to 600 s each on 16 vCPUs (AMD EPYC).", "levels of the glass in the DFT code, once with HSE06 and twice with dielectric-dependent PBE0, 6 runs (100 atoms): 343 to 1,923 s each on 16 vCPUs (AMD EPYC, Intel Xeon).", "melt and quench of the insulator on the channel with PET-MAD, 10 runs (275 atoms): 836 to 1,544 s each on 16 vCPUs (AMD EPYC, Intel Xeon).", "r²SCAN relaxation of the stack in the DFT code, 10 runs (371 atoms): 251 to 523 s each on 16 vCPUs (AMD EPYC, Intel Xeon)."]}